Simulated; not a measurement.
{"formula": "Zr(PO4)F", "space_group": "C2/c", "property": "point defect", "of": {"defect": "Zr vacancy"}, "method": {"name": "r²SCAN supercell at one k-point, searched from several starting structures in PBEsol, corrected for its size, and set against HSE06's band edges", "program": "VASP 6.6.1, with our DFT code for the band edges and the permittivity, and pydefect 0.10.1 for the correction"}, "notes": ["Charges from +4 to −4 were calculated, in a supercell of 70 atoms whose images lie 10.7 Å apart. There, at one mean-value k-point, away from Γ, VASP relaxed 68 defect structures with PBEsol, and then, with r²SCAN, the best at each charge that the defect held. A relaxation stops, often at its first step in the second functional, once it is predicted to gain under 4 meV more in the first or 8 meV in the second, and that gain is counted. One that runs out of steps may have up to 50 meV left. The size correction (after Kumagai and Oba) uses a static permittivity of 7.9 to 10.6 by axis.", "Each charge's spin was chosen at a k-point that splits degenerate levels, and in PBEsol unless another came close there, so a higher one may be the true one. Only the nearest neighbours are listed, so longer bonds may be left out.", "The remaining notes are on the crystal's structure and ground state.", "The gap in r²SCAN is typically 20 to 30% too narrow, by our tests."], "caution": "Some of these results are doubtful; see the notes after them.", "values": {"stable_charges": null, "transition_levels": null, "formation_energy_with_fermi_level_at_valence_band_top_eV": null, "formation_energy_with_fermi_level_in_mid_gap_eV": null}, "structure": {"cell": {"a": 7.717, "b": 7.373, "c": 7.715, "beta": 117.81}, "sites": [["Zr", "4c", 0.25, 0.25, 0], ["P", "4e", 0, 0.1303, 0.25], ["O", "8f", 0.0978, 0.2494, 0.1585], ["O", "8f", 0.1553, 0.0084, 0.408], ["F", "4e", 0, 0.6632, 0.25]], "relaxed_in": "r²SCAN", "starting_structure": "a guess, made by putting other elements into another crystal's structure, and relaxing or resizing it with learned potentials"}, "ground_state": {"method": "r²SCAN", "program": "our DFT code", "energy_above_hull_meV_per_atom": 7, "magnetic_order": "none"}, "notes_on_the_results": {"notes": ["The band edges are HSE06's, by our DFT code, 6.1 eV apart. Aligned by the mean electrostatic potential, HSE06's valence-band top lies 0.80 eV below r²SCAN's, and its conduction-band bottom 0.42 eV above r²SCAN's, whose gap is 4.91 eV with the supercell's settings. Unless it is said below, a deep level stays put while those edges move, so its depth changes by that edge's shift.", "The defect's levels aren't settled, since at a charge of +2, +1 and 0 the whole cell rearranged. Started from the same rearrangement, the perfect supercell gains nothing that matters in PBEsol, so the rearrangement is the defect's own, and reaches too far for this cell.", "The study goes on without counting those runs of the defect, so none of the numbers below is settled. As the Fermi level rises through the gap, the defect's charge goes from +2 to +1, then −2, then −3, then −4. (+2/+1) lies 0.08 eV above the valence-band top and 6.05 eV below the conduction-band bottom. (+1/−2) isn't settled: at a charge of 0, a state that holds its hole may be missing. The charge of +1 may not be stable at all, since the state at a charge of −1 may lie lower. (−2/−3) isn't settled: it comes out 2.14 eV above the valence-band top and 3.99 eV below the conduction-band bottom, but would move towards the trapped hole's level by as much as that one is too deep. The crossing (−2/−4) doesn't depend on that, and lies 3.03 eV above the valence-band top. (−3/−4) lies 3.93 eV above the valence-band top and 2.20 eV below the conduction-band bottom: its hole traps itself on a single O (one with 1 P neighbour). That comes from the closed shell's own orbital, counted from the band edge, which avoids the self-interaction that spreads such a carrier. This level moves with that edge, so HSE06's shift is no part of its depth.", "At a charge of −4, its 4 nearest O (at first 2.05 Å away) move by 0.2 to 0.4 Å outwards, and its 2 nearest F (at first 2.09 Å away) move about 0.25 Å outwards. At a charge of −2, with two unpaired electrons and 80% of the atoms' spin on four O, its 4 nearest O (at first 2.05 Å away) move by under 0.05 Å on average, and its 2 nearest F (at first 2.09 Å away) move about 0.25 Å outwards. At a charge of +1, with one unpaired electron and 89% of the atoms' spin on three O, one O atom nearby moves 1.6 Å, and then has 1 O at 1.23 Å, while 2 other O atoms move 0.8 Å. At a charge of +2, one O atom nearby moves 2.4 Å, into the empty site, and then has 1 O at 1.18 Å, while one other O atom moves 1.9 Å towards the site. At a charge of −3 the defect has the trapped hole. 80% of its orbital is on one O, with 13% on another O nearby. The first O's bond to P, of 1.46 Å, lengthens by 0.10 Å.", "Formation energy, not settled: 6.00 eV with the Fermi level in mid-gap (6.87 eV at the valence-band top and −5.40 eV at the conduction-band bottom), under the conditions of growth that favour the defect most, with a chemical potential, counted from the element at 0 K, of −9.36 eV for Zr, in equilibrium with O₂ gas at 1000 K and 1 bar, solid ZrP₂O₇ (structure by analogy) and solid Zr₂O(PO₄)₂ from the Materials Project. Under the conditions that favour it least, it costs 4.61 eV more. Where the energy is below zero, the defect would form until it had moved the Fermi level. These energies put the crystal 7 meV per atom above its competing phases of other formulas, which is within the functional's error, so it is taken as level with them, which narrows the chemical potentials' range or fixes them.", "At a charge of −3 the defect can capture an electron from the conduction-band bottom, which frees 2.20 eV. Its luminescence isn't settled, since its levels aren't, so these numbers are only for information. The atoms then move, by 2.5 amu^½ Å in mass-weighted distance, and give 1.49 eV to phonons, so the emission peaks at 0.72 eV. Of that relaxation, 0.51 eV is the correction for the cell's size, mostly for the ions' polarisation beyond it. The motion and its forces are only those within the cell. By the forces that set off that motion, the phonons' mean energy is 97 meV, and so the Huang–Rhys factor is 15. That makes the band 0.89 eV wide at half its height in the cold, and 0.91 eV at 300 K. The two states' parabolas cross 0.09 eV up, which is the classical barrier to capture without light. Any error in HSE06's gap passes into these energies.", "At a charge of +4, +2, +1 and 0 at least one starting structure didn't settle, or rearranged the whole cell, and is left out. At a charge of −2 or above, the vacancy's holes can bond the anions around it in many ways. So further starting structures brought those anions together, or moved one towards the empty site. The most promising new structures, if any, were also relaxed in r²SCAN, and count where it finds them clearly lower. A still lower one isn't ruled out. That near the valence-band top, and at so high a charge, (+2/+1) may not lie in the gap at all, given the error of the correction for the cell's size.", "These further numbers aren't settled. States at a charge of +2, +1 and 0 aren't counted, since the whole cell rearranged. A state at a charge of −1 isn't counted, since this method can't put a further, loosely held hole on the same footing as the trapped first one. If they are counted, then by r²SCAN's own states, at +2, +1, 0, −1, −2, −3 and −4, without the trapped one, (+2/0) lies 1.50 eV above the valence-band top, the metastable (−1/−2) lies 2.34 eV above the valence-band top, (0/−2) lies 2.52 eV above the valence-band top, the metastable (0/−1) lies 2.70 eV above the valence-band top and the uncounted state at a charge of +1 misses being stable by 0.54 eV."], "on_the_method": {"known_error": "This sort of defect wasn't checked systematically, but donors' levels deeper than 0.1 eV were 0.4 eV from measured ones on average, and anion vacancies' 0.6 eV; formation energies were 0.5 eV off for Schottky and Frenkel pairs, nearly all in halides, and a like calculation of neutral oxygen vacancies was 0.8 eV off."}}, "run_times": {"this_property": ["Our DFT code, r²SCAN single point (14 atoms, 45 k-points): 8 s on 4 vCPUs (Intel Xeon).", "Our DFT code, HSE06 single point with band energies (14 atoms, 45 k-points, bands at 5 k-points): 53 s on 16 vCPUs (Intel Xeon).", "Our DFT code, r²SCAN single point with band energies (14 atoms, 96 k-points, bands at 4 k-points): 11 s on 4 vCPUs (Intel Xeon).", "Our DFT code, r²SCAN DFPT Γ-point phonons, permittivity and Born charges with their ground state (14 atoms, 45 k-points, further k-points of its own for the field's response): 35 s on 16 vCPUs (Intel Xeon).", "pydefect, finite-size charge corrections, 72 runs: 1 to 3 s each on 4 vCPUs, summing to 2.6 min.", "Its runs, timed or not, include those on the perfect crystal, and any on an element, but not those behind its hull of competing phases."]}}